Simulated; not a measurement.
{"formula": "BaSrCu2O4", "space_group": "Amm2", "property": "magnetic ground state among collinear orders", "method": {"name": "r²SCAN+U (U = 3 eV on Cu)", "program": "dft", "known_error": "It can choose the wrong order, or give one to a crystal that really has none, and on three antiferromagnets of divalent Cu in our tests, r²SCAN with a U made the strongest coupling 1.3 to 1.9 times the measured one. Its competing phases and elements may have used one too. Put on one zero, their energies agreed within 0.13 meV per atom in nine of ten, but about one magnetic run in fifty ended in another state."}, "notes": ["The moments are spins alone, and a site's is that within a sphere whose radius is about 0.4 of its atom's shortest bond.", "A label such as Cu1 counts that element's sites, in the structure's order.", "In our tests on ten oxides and oxychlorides of divalent Cu, the gap in r²SCAN with a U missed measured ones by 0.4 eV on average, and was from 1.0 too narrow to 0.4 too wide."], "caution": "Some of these results are doubtful; see the notes after them.", "structure": {"cell": {"a": 3.974, "b": 3.771, "c": 16.493}, "sites": [["Ba", "2a", 0, 0, 0], ["Sr", "2b", 0.5, 0, 0.3329], ["Cu", "2a", 0, 0, 0.7291], ["Cu", "2b", 0.5, 0, 0.6072], ["O", "2a", 0, 0, 0.6152], ["O", "2a", 0, 0, 0.8433], ["O", "2b", 0.5, 0, 0.489], ["O", "2b", 0.5, 0, 0.7234]], "relaxed_in": "r²SCAN+U (U = 3 eV on Cu)", "starting_structure": "a calculated one from the Open Quantum Materials Database"}, "values": {"magnetic_order": "antiferromagnetic", "kind_of_order_is_decided_in_this_method": true, "net_moment_μB_per_formula_unit": 0.0, "site_moments_μB": {"Cu1": [0.56, -0.56], "Cu2": [0.56, -0.56], "O1": [0.06, -0.06], "O2": [0.06, -0.06], "O3": [0.07, -0.07], "O4": [0.07, -0.07]}, "list_of_orders": [{"order": "the ground state's order (spins opposed in half of the Cu1–Cu2 pairs at 2.84 Å, all of the Cu1–Cu1 pairs at 3.77 Å, all of the Cu2–Cu2 pairs at 3.77 Å, all of the Cu1–Cu1 pairs at 3.98 Å and all of the Cu2–Cu2 pairs at 3.98 Å)", "energy_meV_per_magnetic_atom": -152}, {"order": "spins opposed in half of the Cu1–Cu2 pairs at 2.84 Å, all of the Cu1–Cu1 pairs at 3.77 Å, none of the Cu2–Cu2 pairs at 3.77 Å, all of the Cu1–Cu1 pairs at 3.98 Å and all of the Cu2–Cu2 pairs at 3.98 Å", "energy_meV_per_magnetic_atom": -152}, {"order": "spins opposed in half of the Cu1–Cu2 pairs at 2.84 Å, none of the Cu1–Cu1 pairs at 3.77 Å, none of the Cu2–Cu2 pairs at 3.77 Å, all of the Cu1–Cu1 pairs at 3.98 Å and all of the Cu2–Cu2 pairs at 3.98 Å", "energy_meV_per_magnetic_atom": -152}, {"order": "parallel spins (0.6 μB on only half of the Cu)", "energy_meV_per_magnetic_atom": 0}]}, "ground_state": {"method": "r²SCAN+U", "program": "dft", "energy_above_hull_meV_per_atom": 21}, "notes_on_the_results": {"notes": ["By their coarse meshes of k-points, the list's energies can be several meV off.", "Spins are opposed in half of the Cu1–Cu2 pairs at 2.83 Å and in all of the Cu1–Cu1 pairs at 3.77 Å. The spins form (111) layers 1.0 to 1.7 Å apart, two up and two down. The pairs that O bridges at over 140° are Cu–O–Cu at 3.97 Å (172 to 175°), all opposed.", "This is the lowest state found from 12 collinear starts. The list's distances and energies, per Cu, are from rougher runs with fewer k-points, on the structure relaxed from parallel spins. With the two compared states relaxed and with the full k-points, this state lies 161 meV per Cu below parallel spins. The list leaves out further states, from −78 up. In the list, the state at 0 is a metal.", "The electrons with a U may settle in several states, and this is the lowest that a search found in this cell. A run that starts from free atoms' orbitals, with high parallel spins, ends instead in a metal. That lies 2 meV per atom above the lowest state that a search of the orbitals finds, with both on a starting guess that a learned potential had relaxed and DFT hadn't."]}}